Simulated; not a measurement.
{"formula": "RbKHfO3", "space_group": "C2/c", "property": "effective masses", "method": {"name": "r²SCAN without spin–orbit coupling or phonons, as the bare bands' conductivity masses, averaged over each edge's carriers at 300 K", "program": "The DFT code and BoltzTraP2 26.3.1", "known_error": "We have no test on bands as narrow as its holes', whose masses depend strongly on the functional, and whose real carriers often hop as small polarons, while in our tests the electrons' masses of 12 semiconductors were 8% off HSE06's."}, "notes": ["A carrier's mass is the harmonic mean over directions.", "The distance to the next band is the least at one k-point, among the states within 0.1 eV of the edge.", "Values are capped at 50 mₑ. A heavier mass is only rough, and the interpolation's noise can make it far too light.", "The remaining notes are on the crystal's structure and ground state.", "The gap in r²SCAN is typically 20 to 30% too narrow, by our tests."], "values": {"electron_mass_mₑ": 0.48, "electron_masses_by_direction_mₑ": {"along b": 0.45, "at 4° from [101]": 0.48, "at 9° from [10−1]": 0.5}, "electron_density_of_states_mass_mₑ": 0.47, "effective_density_of_conduction_states_at_300_K_per_cm3": 8.1e+18, "conduction_bottom_at": "Γ", "distance_to_the_next_conduction_band_eV": 1.77, "hole_mass_mₑ": 3.6, "hole_masses_by_direction_mₑ": {"at 18° from c": 1.5, "at 18° from the normal to the bc plane": 5.9, "along b": "over 50"}, "hole_density_of_states_mass_mₑ": 5.8, "effective_density_of_valence_states_at_300_K_per_cm3": 3.5e+20, "valence_top_at": "Γ", "distance_to_the_next_valence_band_eV": 0.03}, "structure": {"cell": {"a": 6.372, "b": 12.471, "c": 5.828, "beta": 97.12}, "sites": [["Rb", "4e", 0, 0.2557, 0.25], ["K", "4e", 0, 0.5858, 0.25], ["Hf", "4e", 0, 0.9485, 0.25], ["O", "4e", 0, 0.7944, 0.25], ["O", "8f", 0.2026, 0.023, 0.498]], "relaxed_in": "r²SCAN", "starting_structure": "a calculated one, made by putting other elements into a structure from the Materials Project or the Crystallography Open Database and relaxing it with the learned potential PET-OMat"}, "ground_state": {"method": "r²SCAN", "program": "dft", "energy_above_hull_meV_per_atom": 7, "magnetic_order": "none"}, "notes_on_the_results": {"notes": ["Holes, whose edge lies at Γ: 1.54 mₑ at 18° from c, 5.94 at 18° from the normal to the bc plane and 89 along b, with a harmonic mean of 3.61. Their density-of-states mass, with all bands and valleys, is 5.76 mₑ. At the edge's own wavevector, the next band lies 0.10 eV lower. Among the states within 0.1 eV of the edge, that vertical distance falls to about 0.03 eV."]}, "run_times": {"this_property": ["r²SCAN single point with band energies, 5 runs (12 atoms, 45 k-points): from 7 s (bands at 77 k-points) to 13 s (bands at 320 k-points) on 16 vCPUs (AMD EPYC), summing to 53 s.", "BoltzTraP2, band interpolation and Boltzmann transport (12 atoms, 7 bands, 579 irreducible k-points): 8 s on 4 vCPUs (Intel Xeon).", "Together these used 15 vCPU-minutes."]}}